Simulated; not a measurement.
{"formula": "PrPm5N6", "space_group": "C2/m", "property": "relaxed structure and formation energy", "method": {"name": "r²SCAN", "program": "our DFT code", "known_error": "On compounds of trivalent lanthanides with 4f in the core in our tests, it missed measured volumes by 1.5% and five formation enthalpies by 0.1 eV per atom on average. Its competing phases and elements may have used any of our builds. Put on one zero, their energies agreed within 0.13 meV per atom in nine of ten, but about one magnetic run in fifty ended in another state."}, "notes": ["A learned potential took the relaxation's first steps, and DFT finished it. No distortion of lower symmetry was looked for, except any that an order of spins or orbitals brings, so the crystal may be unstable against one.", "The hull is built from a list of measured and predicted phases of these elements, in the same method. Most of those were relaxed by a learned potential and then loosely by DFT, which in a few left the potential's cell as it was.", "The density takes Pm's mass number as 145.", "A label such as Pm1 counts that element's sites, in the structure's order.", "Our list of phases has no other structure of this formula, so none was compared.", "Pr and Pm are calculated as trivalent, with their 4f electrons held in the core, so those moments and levels are left out. Their PAW files are pslibrary's, regenerated with an added f projector that was set by agreement with VASP.", "Holding 4f in the core leaves false steps in formation energy from one lanthanide to the next. The energy above the hull mostly cancels these steps. A frozen 4f shell overstates the lanthanides' contraction. In our r²SCAN tests against measured cells, insulators' volumes were typically 2% too large with Pr or Nd and 1 to 2% too small with Dy to Tm, against 0.5% too large with Y, La or Lu.", "Promethium has no stable isotope, so this crystal is radioactive."], "caution": "Some of these results are doubtful; see the notes after them.", "values": {"formation_energy_eV_per_atom": -1.64, "energy_above_hull_meV_per_atom": 2, "band_gap_eV": 0.14, "gap_is_direct": false, "least_direct_gap_eV": 0.26, "density_g_per_cm3": 7.83, "volume_Å3_per_atom": 16.79, "magnetic_order_without_4f_moments": "none", "dimensions_of_bonding": 3, "is_polar": false, "nearest_neighbours_Å": {"Pm–N": 2.53, "Pr–N": 2.58}, "neighbours": {"Pr": "6 N at 2.58 Å and 12 Pm at 3.62 Å [PrN₆ octahedron]", "Pm1": "6 N (2 at 2.54 and 4 at 2.56 Å), 10 Pm (2 at 3.61 and 8 at 3.62 Å) and 2 Pr at 3.62 Å [PmN₆ octahedron]", "Pm2": "6 N at 2.56 Å, 9 Pm at 3.62 Å and 3 Pr at 3.62 Å [PmN₆ octahedron]", "Pm3": "6 N (2 at 2.53, 2 at 2.56 and 2 at 2.57 Å), 10 Pm (3 at 3.61, 6 at 3.62 and 1 at 3.63 Å) and 2 Pr at 3.62 Å [PmN₆ octahedron]", "N1": "5 Pm (1 at 2.54, 2 at 2.56 and 2 at 2.57 Å) and 1 Pr at 2.58 Å", "N2": "5 Pm (1 at 2.53 and 4 at 2.56 Å) and 1 Pr at 2.58 Å"}, "lowest_mixture_of_other_formulas": [{"formula": "PmN", "space_group": "Fm-3m", "share_of_atoms": 0.833, "formation_energy_eV_per_atom": -1.671, "structure_is_from": "the Materials Project"}, {"formula": "PrN", "space_group": "Fm-3m", "share_of_atoms": 0.167, "formation_energy_eV_per_atom": -1.501, "structure_is_from": "the Materials Project"}], "energy_above_that_mixture_meV_per_atom": 2}, "structure": {"cell": {"a": 6.272, "b": 10.865, "c": 6.271, "beta": 109.45}, "sites": [["Pr", "2a", 0, 0, 0], ["Pm", "2d", 0, 0.5, 0.5], ["Pm", "4g", 0, 0.3335, 0], ["Pm", "4h", 0, 0.1673, 0.5], ["N", "4i", 0.253, 0, 0.7487], ["N", "8j", 0.2477, 0.3317, 0.7482]], "relaxed_in": "r²SCAN", "before_relaxation": {"source": "a calculated one from the Alexandria database", "space_group": "C2/m", "cell": {"a": 6.282, "b": 10.881, "c": 6.282, "beta": 109.47}, "sites": [["Pr", "2a", 0, 0, 0], ["Pm", "2d", 0, 0.5, 0.5], ["Pm", "4g", 0, 0.3334, 0], ["Pm", "4h", 0, 0.1672, 0.5], ["N", "4i", 0.2528, 0, 0.7488], ["N", "8j", 0.2478, 0.3318, 0.7483]]}}, "notes_on_the_results": {"notes": ["With a gap as narrow as this crystal's, r²SCAN can put the wrong valley lowest, as it does in Ge.", "Through its 6 N, Pr shares edges with 12 Pm, and corners with 6 Pm. Through their 6 N, Pm1 and Pm3 each share edges with 2 Pr and 10 Pm, and corners with 2 Pr and 4 Pm (Pm–N–Pm 179°). Through its 6 N, Pm2 shares edges with 3 Pr and 9 Pm, and corners with 6 Pm (Pm–N–Pm 179°).", "The formation energy is relative to double hcp Pr, double hcp Pm and N₂ molecules.", "No moments survive from a start with parallel spins.", "The band gap is indirect, from Γ to the zone-boundary point k = (0, 1, 0). The least direct gap lies at the zone-boundary point k = (0.5, 0.5, −0.5). Here k is in the reciprocal axes of the conventional cell.", "In r²SCAN, a gap as narrow as this crystal's is often half the real one, or less."]}, "run_times": {"relaxation_and_ground_state": ["The learned potential PET-OMat, first guess at the structure, which DFT may not use (12 atoms): 9 s on 4 vCPUs (AMD EPYC).", "Our DFT code, r²SCAN single point, 4 runs (12 atoms): from 11 s (4×4×4 k-mesh, light settings) to 30 s (192 k-points) on 4 vCPUs (Intel Xeon), summing to 84 s.", "Our DFT code, r²SCAN relaxation (12 atoms, 96 k-points, 5 steps): 9 s on 16 vCPUs (Intel Xeon).", "Our DFT code, r²SCAN single point with band energies (12 atoms, 5×5×5 k-mesh, bands at 189 k-points): 12 s on 16 vCPUs (Intel Xeon).", "Our DFT code, r²SCAN single point with band energies, 2 runs (12 atoms, 5×5×5 k-mesh): 13 s (bands at 21 k-points) and 21 s (bands at 15 k-points) on 4 vCPUs (Intel Xeon).", "Together these used 14 vCPU-minutes."]}}